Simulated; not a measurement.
{"formula": "TlCdScF6", "space_group": "Imma", "property": "effective masses", "method": {"name": "r²SCAN without spin–orbit coupling or phonons, as the bare bands' conductivity masses, averaged over each edge's carriers at 300 K", "program": "The DFT code and BoltzTraP2 26.3.1"}, "notes": ["A carrier's mass is the harmonic mean over directions.", "The distance to the next band is the least at one k-point, among the states within 0.1 eV of the edge.", "Spin–orbit coupling on its heavy atoms can change the masses markedly.", "Coordinates of k are in the reciprocal axes of the conventional cell.", "The remaining notes are on the crystal's structure and ground state.", "The gap of a halide in r²SCAN is typically 25 to 35% too narrow, by our tests.", "With spin–orbit coupling a gap in r²SCAN is usually too narrow, so it needn't be nearer the real one than the gap without."], "caution": "Some of these results are doubtful; see the notes after them.", "values": {"electron_mass_mₑ": 1.5, "electron_masses_by_direction_mₑ": {"along b": 1.0, "along a": 1.8, "along c": 2.3}, "electron_density_of_states_mass_mₑ": 2.3, "effective_density_of_conduction_states_at_300_K_per_cm3": 8.9e+19, "conduction_bottom_at": "near k = (0, 0.73, 0)", "distance_to_the_next_conduction_band_eV": 0.57, "hole_mass_mₑ": 9.4, "hole_masses_by_direction_mₑ": {"along a": 4.9, "along b": 16, "along c": 20}, "hole_density_of_states_mass_mₑ": 9.3, "effective_density_of_valence_states_at_300_K_per_cm3": 7.2e+20, "valence_top_at": "zone-boundary point k = (0, 0, 1)", "distance_to_the_next_valence_band_eV": 0.0}, "structure": {"cell": {"a": 7.609, "b": 7.831, "c": 11.23}, "sites": [["Tl", "4e", 0, 0.25, 0.5697], ["Cd", "4c", 0.25, 0.25, 0.25], ["Sc", "4a", 0, 0, 0], ["F", "4e", 0, 0.25, 0.348], ["F", "4e", 0, 0.25, 0.9541], ["F", "16j", 0.1907, 0.0441, 0.1191]], "relaxed_in": "r²SCAN", "starting_structure": "a calculated one from the Alexandria database"}, "ground_state": {"method": "r²SCAN", "program": "dft", "energy_above_hull_meV_per_atom": 56, "magnetic_order": "none"}, "notes_on_the_results": {"on_the_method": {"known_error": "We have no test on bands as narrow as its holes', whose masses depend strongly on the functional, and whose real carriers often hop as small polarons."}}, "run_times": {"this_property": ["r²SCAN single point with band energies, 5 runs (18 atoms, 3×3×3 k-mesh): from 9 s (bands at 251 k-points) to 28 s (bands at 320 k-points) on 16 vCPUs, summing to 85 s.", "r²SCAN single point with band energies, 2 runs (18 atoms, 3×3×3 k-mesh): 9 s (bands at 1 k-point) and 11 s (bands at 5 k-points) on 4 vCPUs (Intel Xeon).", "BoltzTraP2, band interpolation and Boltzmann transport (18 atoms, 6 bands, 483 irreducible k-points): 16 s on 4 vCPUs (AMD EPYC).", "Together these used 25 vCPU-minutes."]}}